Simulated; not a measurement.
{"formula": "MnMo6Se8", "space_group": "R-3", "property": "band gap", "method": {"name": "HSE06, without phonons or spin–orbit coupling", "program": "dft", "known_error": "In our tests HSE06 left no gap in two magnets that are measured to have one of about 1 eV or more."}, "notes": ["The calculation keeps the crystal's symmetry, so it could miss a gap that needs orbitals or charges to order, or atoms to pair.", "The remaining notes are on the crystal's structure and ground state.", "Without a U, r²SCAN can turn an insulating sulfide or selenide with moments into a metal, as r²SCAN did GaV₄S₈ in our tests, though most such metals had no gap in HSE06 either.", "r²SCAN can give a metal moments that are too large, or that the real one lacks, and can choose the wrong order."], "caution": "The crystal's structure or ground state is in some doubt; see the notes after the results.", "values": {"band_gap_eV": 0.0}, "structure": {"cell": {"a": 9.745, "c": 11.237}, "sites": [["Mn", "3a", 0, 0, 0], ["Mo", "18f", 0.0181, 0.1667, 0.4014], ["Se", "6c", 0, 0, 0.2216], ["Se", "18f", 0.0054, 0.3815, 0.255]], "relaxed_in": "r²SCAN", "starting_structure": "a calculated one from the Alexandria database"}, "ground_state": {"method": "r²SCAN", "program": "dft", "energy_above_hull_meV_per_atom": 40, "band_gap_eV": 0.0, "magnetic_order": "antiferromagnetic"}, "notes_on_the_results": {"notes": ["The bands touch, cross or nearly do, so any gap is under 0.05 eV.", "The band edges aren't followed once the gap has closed, so how far the bands overlap or have crossed is unknown.", "The remaining notes are on the crystal's structure and ground state.", "A non-collinear magnetic order, of which none was calculated, is likely to be lower.", "In its magnetic order, a distortion shifts atoms by up to 0.01 Å, which is averaged out in the structure that is given.", "The ground state's Fermi level lies about 0.4 eV below a gap of about 0.8 eV, with 4 holes between them for every 30 atoms."]}, "run_times": {"this_property": ["HSE06 single point with band energies, 2 runs (30 atoms, 16 k-points, bands at 8 k-points, spin-polarised): 3.0 to 3.9 min each on 32 vCPUs (Intel Xeon).", "PBEsol+U single point, 5 runs (30 atoms, 6 k-points, spin-polarised): 16 to 39 s each on 4 vCPUs (Intel Xeon), summing to 2.4 min.", "PBEsol+U search for the lowest filling of the orbitals (30 atoms, 6 k-points, spin-polarised, light settings): 4.2 min on 16 vCPUs (Intel Xeon).", "PBEsol+U single point (30 atoms, 6 k-points, spin-polarised): 7.2 min on 4 vCPUs (Intel Xeon).", "Together these used 5.4 vCPU-hours."]}}